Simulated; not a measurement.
{"formula": "SrRh2Zn5", "space_group": "Immm", "property": "Bader charges", "method": {"name": "r²SCAN, with Bader's analysis of the density", "program": "our DFT code", "known_error": "In our tests on over 100 crystals, our DFT code's and VASP's mean charges of an element differed by 0.01 e in the median, and by about 0.3 e at most, in perchlorates, where our DFT code's match a calculation with all the electrons."}, "notes": ["A Bader charge is not an oxidation state: in a salt it's usually smaller, and in an alloy it also counts how the atoms share the space.", "Our own script averages the atoms' charges, and gives any maximum of the density on a bond between two like atoms of a non-metal or metalloid to those atoms.", "Electrons between the atoms, as in an electride, count as an atom's unless the density has a maximum there."], "structure": {"cell": {"a": 4.094, "b": 7.286, "c": 9.991}, "sites": [["Sr", "2a", 0, 0, 0], ["Rh", "4j", 0.5, 0, 0.258], ["Zn", "2d", 0.5, 0, 0.5], ["Zn", "8l", 0, 0.1814, 0.332]], "relaxed_in": "r²SCAN", "starting_structure": "a calculated one from the Alexandria database"}, "values": {"mean_charges_e": {"Sr": 1.4, "Rh": -1.03, "Zn": 0.13}, "mean_basin_volumes_Å3": {"Sr": 19.8, "Rh": 22.2, "Zn": 16.9}}, "ground_state": {"method": "r²SCAN", "program": "our DFT code", "energy_above_hull_meV_per_atom": 73, "magnetic_order": "none"}, "run_times": {"this_property": ["Our DFT code, r²SCAN single point with Bader charges (8 atoms, 576 k-points): 33 s on 4 vCPUs (Intel Xeon)."]}}